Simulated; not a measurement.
{"formula": "ZnO", "space_group": "P6_3mc", "property": "point defect", "of": {"defect": "Sc on Zn's site"}, "method": {"name": "r²SCAN supercell at one k-point, searched from several starting structures in PBEsol, corrected for its size, and set against HSE06's band edges, with the energies of the states that are stable or nearly so from a larger supercell of 140 atoms", "program": "VASP 6.6.1, with our DFT code for the band edges and the permittivity, and pydefect 0.10.1 for the correction", "known_error": "Twenty donors' levels were 0.15 eV from measured ones on average, but the seven deeper than 0.1 eV were 0.4 off and the worst 1.4; formation energies were 0.5 eV off for Schottky and Frenkel pairs, nearly all in halides, and a like calculation of neutral oxygen vacancies was 0.8 eV off; those tests had no larger supercell. This method failed a later check on 3d metals on a host atom's site, though it would have passed without the cases in Ge. It missed 8 of 35 measured levels, and we allowed at most a fifth. With each missed one put at a band edge, it was off by 19% of the gap on average, and a guess of mid-gap by 23%. That leaves out 10 more, which it hadn't been run for. Of the 19 in hosts other than Ge it missed 1, and was off by 10%, against that guess's 24%."}, "notes": ["Charges from +1 to −1 were calculated, in a supercell of 72 atoms whose images lie 9.7 Å apart. There, at one mean-value k-point, away from Γ, VASP relaxed ten defect structures with PBEsol, and then, with r²SCAN, the best at each charge that the defect held. A relaxation stops, often at its first step in the second functional, once it is predicted to gain under 4 meV more in the first or 8 meV in the second, and that gain is counted. One that runs out of steps may have up to 50 meV left. The size correction (after Kumagai and Oba) uses a static permittivity of 8.8 to 9.7 by axis.", "The remaining notes are on the crystal's structure and ground state.", "The gap of an oxide of Zn, Cd, In or tetravalent Sn in r²SCAN is often half the real one."], "caution": "Some of these results are doubtful; see the notes after them.", "values": {"host_band_gap_eV": 2.53, "stable_charges": [1, 0], "further_charges_may_be_stable": true, "transition_levels": [{"charges": "+1/0", "above_valence_band_eV": 2.49, "below_conduction_band_eV": 0.03, "kind": "shallow donor"}], "formation_energy_with_fermi_level_at_valence_band_top_eV": {"+1": -1.82, "0": 0.68}, "formation_energy_with_fermi_level_in_mid_gap_eV": -0.55, "growth_for_these_energies": {"favours_the_defect": "most", "chemical_potentials_from_elements_at_0_K_eV": {"Sc": -4.74, "Zn": 0.0}, "in_equilibrium_with": ["elemental Zn", "solid Sc₂O₃ from the Materials Project"]}}, "structure": {"cell": {"a": 3.235, "c": 5.212}, "sites": [["Zn", "2b", "1/3", "2/3", 0], ["O", "2b", "1/3", "2/3", 0.3795]], "relaxed_in": "r²SCAN", "starting_structure": "a measured one from the Crystallography Open Database"}, "ground_state": {"method": "r²SCAN", "program": "our DFT code", "energy_above_hull_meV_per_atom": 0, "magnetic_order": "none"}, "notes_on_the_results": {"notes": ["Aligned by the mean electrostatic potential, HSE06's valence-band top lies 0.92 eV below r²SCAN's, and its conduction-band bottom 0.38 eV above r²SCAN's, whose gap is 1.23 eV with the supercell's settings. Unless it is said below, a deep level stays put while those edges move, so its depth changes by that edge's shift.", "With r²SCAN, VASP also relaxed the states that are stable or nearly so in a larger supercell, of 140 atoms whose images lie 12.4 Å apart, and corrected them likewise. That changed their energies by 0.00 eV at +1. The results include those changes, while the structures and any other state's energy are the first cell's. Counting from the valence-band top, the first cell alone gave (+1/0) shallow, about 0.034 eV from the conduction-band bottom by a hydrogen-like model.", "The level (+1/0) is shallow: no deeper state of its electron was found by a search that began in PBEsol, and a hydrogen-like model with a calculated band mass of 0.2 free-electron masses binds it by roughly 0.034 eV.", "At a charge of +1, it has 4 O at 2.00 Å, where Zn had 4 O at 1.97 Å.", "Where Sc has a partly filled d or f shell, its levels are less sure, since r²SCAN misplaces such a shell. At a charge of −1 the extra electrons spread widely from each of the search's usual starting structures that settled in PBEsol, whose conduction band lies too low. So four distorted starting structures were relaxed again at a k-point where that band lies 1.32 eV higher. None gave a settled structure with those electrons localised in the gap. A DX centre isn't ruled out.", "O₂ is taken as no richer than at 1000 K and 1 bar, and all else is at 0 K. With the Fermi level less than 1.82 eV above the valence-band top its energy is below zero, so it would form until it had pushed the Fermi level back.", "Only the nearest neighbours are listed, so longer bonds may be left out. HSE06 often makes so wide a gap too narrow, by a few tenths of an eV or, in the widest, by over 2 eV, so levels may lie further from one edge or both than is given, and one just inside the true gap may be missed. The edges' error also passes into the formation energies of charged states, and of those with a shallow or localised carrier.", "The functionals r²SCAN, HSE06 and DD-RSH-CAM agree that this defect can turn positive (a donor level), and that it is stable at a charge of +1 and 0. A level counts here however deep it is, and needn't dope the crystal. Further charges may be stable in each. The one level that can be compared is (+1/0): r²SCAN, HSE06 and DD-RSH-CAM make it shallow by the same hydrogen-like model, and differ by 1% of the gap. These results aren't independent: each hybrid starts from r²SCAN's structures and spins and tries no other charge, and r²SCAN takes HSE06's band edges.", "Across a series of dopants on Zn's site in this crystal, r²SCAN and HSE06 mostly agree on the trend of the levels that both give as values. Among 14 dopants, 63 pairs of those levels have the same charges and lie at least 5% of the gap apart in some functional, and both put 62 of these pairs in the same order. That leaves out any level that one of them doesn't settle, on which they may agree less. On whether a dopant can turn positive, negative, both or neither anywhere in the gap, they agree for 13 of the 13 whose stable charges both give. DD-RSH-CAM has too few of those levels to be compared."]}, "run_times": {"this_property": ["Our DFT code, r²SCAN single point (4 atoms, 245 k-points): 4 s on 4 vCPUs (Intel Xeon Platinum 8488C).", "Our DFT code, HSE06 single point with band energies (4 atoms, 405 k-points, bands at 1 k-point): 16 s on 16 vCPUs (AMD EPYC).", "Our DFT code, r²SCAN single point with band energies (4 atoms, 486 k-points, bands at 4 k-points): 6 s on 4 vCPUs (Intel Xeon Platinum 8488C).", "Our DFT code, r²SCAN DFPT Γ-point phonons, permittivity and Born charges with their ground state (4 atoms, 600 k-points, further k-points of its own for the field's response): 44 s on 4 vCPUs (Intel Xeon).", "pydefect, finite-size charge corrections, 10 runs: 2 to 4 s each on 4 vCPUs (AMD EPYC), summing to 32 s.", "Its runs, timed or not, include those on the perfect crystal, and any on an element, but not those behind its hull of competing phases."]}}